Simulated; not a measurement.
{"formula": "C14H13AgClN5O4", "space_group": "P2_1/m", "property": "spin–orbit splittings at the band edges", "method": {"name": "r²SCAN with spin–orbit coupling", "program": "dft", "known_error": "In our tests on 11 semiconductors with no atom heavier than tellurium, r²SCAN's split-off energies were typically 5% under the measured ones (in Carrier and Wei, arXiv:cond-mat/0403409), while its gaps are usually too narrow, and its spin splittings have had only one test against measurement (Sakano et al., arXiv:1205.3005)."}, "notes": ["The bands, and so the gap, were made self-consistent with spin–orbit coupling, with no atom moved.", "The crystal has an inversion, which with time reversal keeps every level twofold, so no band's spins are split.", "Coordinates of k are in the reciprocal axes of the conventional cell.", "The remaining notes are on the crystal's structure and ground state.", "r²SCAN+rVV10 puts Cu's and Ag's filled d levels too high, so such a compound's gap is typically 0.6 to 1.1 eV too narrow, and can close."], "structure": {"cell": {"a": 6.054, "b": 15.457, "c": 8.422, "beta": 98.04}, "sites": [["Ag", "2a", 0, 0, 0], ["C", "2e", 0.1281, 0.25, 0.4596], ["C", "2e", 0.8871, 0.25, 0.4407], ["C", "4f", 0.1735, 0.545, 0.3867], ["C", "4f", 0.3579, 0.09, 0.8417], ["C", "4f", 0.364, 0.5301, 0.3031], ["C", "4f", 0.3664, 0.558, 0.8033], ["C", "4f", 0.4532, 0.0517, 0.28], ["C", "4f", 0.4636, 0.6019, 0.2418], ["O", "2e", 0.6951, 0.25, 0.0111], ["O", "2e", 0.968, 0.25, 0.8347], ["O", "4f", 0.0343, 0.1735, 0.0811], ["N", "2e", 0.6946, 0.25, 0.4288], ["N", "4f", 0.0888, 0.0152, 0.4643], ["N", "4f", 0.2739, 0.0114, 0.8647], ["H", "2e", 0.1841, 0.25, 0.342], ["H", "4f", 0.1056, 0.6105, 0.3825], ["H", "4f", 0.192, 0.1921, 0.5249], ["H", "4f", 0.2801, 0.1441, 0.8936], ["H", "4f", 0.2933, 0.6202, 0.8236], ["H", "4f", 0.3826, 0.1095, 0.3247], ["H", "4f", 0.3992, 0.6663, 0.257], ["Cl", "2e", 0.9315, 0.25, 1.0016]], "relaxed_in": "r²SCAN+rVV10", "starting_structure": "a measured one from the Crystallography Open Database"}, "values": {"r²SCAN_gap_without_the_coupling_eV": 1.72, "r²SCAN_gap_with_the_coupling_eV": 1.71, "valence_top_at": "zone-boundary point k = (0, 0, 0.5)", "conduction_bottom_at": "zone-boundary point k = (0.5, 0, 0)", "valence_spin_splitting_meV": 0, "valence_spin_splitting_coefficient_α_eV_Å": 0, "conduction_spin_splitting_meV": 0, "conduction_spin_splitting_coefficient_α_eV_Å": 0}, "ground_state": {"method": "r²SCAN+rVV10", "program": "dft", "energy_above_hull_meV_per_atom": 510, "magnetic_order": "none"}, "notes_on_the_results": {"notes": ["Without the coupling, neither edge is a threefold level that lies clear of the other bands, so no split-off energy is given.", "The remaining notes are on the crystal's structure and ground state.", "Its volume ends 5% smaller than in the measured structure from which it began. The calculation leaves out thermal and zero-point expansion."]}, "run_times": {"this_property": ["r²SCAN single point, 2 runs (76 atoms): 10 s (12 k-points) and 18 s (48 k-points) on 16 vCPUs (AMD EPYC).", "r²SCAN single point with band energies, 2 runs (76 atoms, 12 k-points): 32 s (bands at 56 k-points) and 33 s (bands at 47 k-points) on 16 vCPUs (AMD EPYC).", "r²SCAN+SOC single point with band energies (76 atoms, 12 k-points, with a search for the band edges over many further k-points): 39 s on 16 vCPUs (AMD EPYC).", "Together these used 35 vCPU-minutes."]}}